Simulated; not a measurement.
{"step": "Co(acac)2* → Co(CH3C(O)CHC(CH2)O)(acac)* + H*", "covered_by": "Si*, 24 in the cell, or 16.1 a nm²", "abbreviations": {"acac": "acetylacetonate, C5H7O2"}, "face": "CoSi₂(111)", "about": "Part of a network of reactions for the thermal atomic layer deposition of CoSi2 on itself. The slab was cut from the crystal at rev-vdW-DF2's lattice (a = 5.349 Å), and is 10.7 Å thick, with its lowest 50% of atoms held and Si outermost. In rev-vdW-DF2 it had the lowest surface energy of 18 endings of 9 low-index faces that aren't polar, each in its smallest cell, at chemical potentials midway between those of the film's equilibria with its two neighbouring solids. In rev-vdW-DF2's tests of this slab with Cl, CO and an adatom, a finer k-mesh than the energies' moved an energy of adsorption by up to 0.02 eV (1.6%), a wider cell (where the site was the same) by 0.01 eV (1.2%), and more held layers by 0.09 eV (7.5%), where the percentages are of those energies' mean size.", "method": "Plane-wave PAW DFT in our DFT code. rev-vdW-DF2 made the structures and vibrations, from starts that learned potentials proposed, and r²SCAN+rVV10, optB88-vdW and RPBE are single points on those structures. optB88-vdW is close kin to rev-vdW-DF2, so their agreement shows little. RPBE has no dispersion, so it binds large fragments too weakly, to the slab and to each other. A star marks what is adsorbed. Energies are electronic, with no zero-point energy unless they say so. PET-MAD ran with D3 dispersion. The slab is Co48Si96, with its lowest 72 atoms held, in a cell of 1.49 nm² by 32.5 Å, with a dipole correction. Its k-mesh is 2×2 shifted for structures and 3×3 shifted for energies, which are extrapolated from a Gaussian smearing of 0.2 eV. Each energy had a search for lower electronic states. rev-vdW-DF2's also tested for a magnet, and the other methods have spin only where it found one. In a bond or a structure the slab's atoms are marked (s) and the layer's (l), and z is from the slab's highest atom under the layer alone. Atoms count as bonded within 1.22 times the sum of their covalent radii plus 0.1 Å, and hollows of different stacking aren't told apart. Wavenumbers are with the slab held still, so by the reduced mass the stretch of a bond to one of its atoms is too low, by up to about half where that atom is much the lighter. The layer is held still too, so the stretch of a heavy atom's bond to one of its light atoms can be several times too low. The layer serves as the surface. Its atoms stay near their places in the lowest arrangement found in which all touch the slab, and none of the slab's moves by over about 1.8 Å. Each energy is taken against that layer alone. Whatever the equation names is added to the whole layer. Whether such a layer would form, or last at a process's temperature, isn't tested here. Each reactant and product is at its lowest found, in a cell of its own with the whole layer.", "the_layer_alone_in_rev-vdW-DF2": {"copies_by_their_bonds": {"Si to 1 Si": 12, "Si to 1 Co and 3 Si": 12}, "contacts_of_bonding_length_between_copies": {"Si–Si": 36}}, "search": "The learned potential PET-MAD began 18 scans and 40 guesses with the bonds half made, and refined the lowest. DFT tried 2 of its lowest paths, and a lower one may exist. Moves between sites are taken to be faster than the step.", "known_errors": ["Against 15 barriers of small molecules on Ru, Rh, Ir and NiAl, derived from measurements (three are those of functionals that match molecular beams, one of them RPBE), the mean absolute error was 0.41 eV (46% of the mean size) in rev-vdW-DF2, 0.50 (55%) in r²SCAN+rVV10, 0.35 (39%) in optB88-vdW and 0.16 (18%) in RPBE. On average rev-vdW-DF2 put the 7 from the gas 0.56 eV (77%) too low, the 5 splittings on the surface 0.29 eV (31%) too low and the 3 recombinations 0.28 eV (22%) too high. In rev-vdW-DF2, 29 differences between them of over 0.2 eV (0.87 on average) were 58% off, and 86% had the right sign. So rev-vdW-DF2 missed our pass mark (0.2 eV and 25%, with differences under 50% off and 85% right in sign). RPBE met it. Trends between faces are barely tested. No measured case had a halogen, a precursor or a large ligand, or was on Mo or a silicide.", "In all 26 whole reactions that were checked against tabulated enthalpies (of metal halides, carbonyls and RuO₄), all four methods put the way from the gaseous precursor to the film too far uphill, by a mean 1.6 to 1.9 eV a molecule (47% to 57% of the mean size). Their spread doesn't show this error, and how it's shared among the steps is unknown.", "That check is of clean faces. Among spectators only two values were checked, water's binding among O on Ru and CO's barrier to burning among O on Rh (with 0.44 of a layer, against the measured 0.5), and the mean absolute error was 0.18 eV (20% of the mean size) in rev-vdW-DF2, 0.33 (37%) in r²SCAN+rVV10, 0.18 (21%) in optB88-vdW and 0.27 (30%) in RPBE. These are too few for a pass.", "A lower arrangement may exist. A fragment that is no step's reactant has seldom had such a start.", "Of 161 random states and tops on covered faces, a search twice as long from another seed found one lower by over 0.1 eV for 29 (18%), by 1.12 eV at most, and only a higher one for 25. It found one for 1 of the 2 that had none.", "In 14 random cases with no spin in the narrower cells, VASP's r²SCAN+rVV10 gave the saddles' heights over their two ends within 0.008 eV of this program's on average (1.0% of their mean size), and 0.04 eV at worst."], "outcome": "The top is a saddle that was converged on DFT's forces, with a negative curvature along its mode. DFT relaxations from its two sides gave the structures before and after it. Those could stop at 0.05 eV/Å, so either may be a shelf and no true minimum.", "top_above_the_reactants_eV": {"covered": {"r²SCAN+rVV10": 1.02, "optB88-vdW": 1.02, "RPBE": 1.02}, "clean": {"rev-vdW-DF2": 0.48, "r²SCAN+rVV10": 0.68, "optB88-vdW": 0.41, "RPBE": 0.36}}, "top_above_the_free_molecule_eV": {"covered": {"rev-vdW-DF2": -0.97, "r²SCAN+rVV10": -0.89, "optB88-vdW": -1.15, "RPBE": 1.31, "range": "2.46 eV, 228% of their mean size (0.26 eV without RPBE)", "signs": "differ, but only by RPBE's"}, "clean": {"rev-vdW-DF2": -1.5, "r²SCAN+rVV10": -1.49, "optB88-vdW": -1.58, "RPBE": 1.04}}, "rise_of_the_top_from_the_clean_face_eV": {"rev-vdW-DF2": 0.53, "r²SCAN+rVV10": 0.6, "optB88-vdW": 0.43, "RPBE": 0.27, "range": "0.33 eV, 72% of their mean size (0.17 eV without RPBE)", "signs": "agree"}, "rates": {"about": "By transition-state theory, at kT/h over the highest in free energy of the top and the two sides, with no tunnelling, diffusion or count of equivalent paths. Where two fragments meet, a constant is per site, and is to be multiplied by both coverages. The adsorbate's atoms vibrate harmonically on a rigid slab, with imaginary modes and those under 50 cm⁻¹ raised to that, which understates the entropy of what is loosely bound. They leave out the layer's own vibrations and the entropy of its arrangements. The products apart have no energy here, so no rise to them is counted.", "°C": [200, 300, 400], "forward": {"rev-vdW-DF2_zero_point_change_to_the_top_eV": -0.12, "rev-vdW-DF2_prefactor_over_the_top_at_300_°C_per_s": "8.3e+11", "log10_rate_constant_per_s": {"rev-vdW-DF2": [2.6, 4.2, 5.4], "r²SCAN+rVV10": [2.4, 4.0, 5.2], "optB88-vdW": [2.4, 4.1, 5.2], "RPBE": [2.4, 4.1, 5.3], "range": [0.2, 0.2, 0.2], "range_without_RPBE": [0.2, 0.2, 0.2]}}, "from_the_gas": {"about": "Of an ideal gas that is trapped at every collision, and then either leaves or takes this step, on 15 sites a nm².", "collisions_per_site_and_s_at_10_Pa": [5000.0, 4600.0, 4200.0], "log10_chance_per_collision": {"rev-vdW-DF2": [0.0, 0.0, -0.1], "r²SCAN+rVV10": [0.0, 0.0, -0.3], "optB88-vdW": [0.0, 0.0, 0.0], "RPBE": [-20.5, -18.2, -16.5], "range": [20.5, 18.2, 16.5], "range_without_RPBE": [0.0, 0.0, 0.3]}}}, "in_rev-vdW-DF2": {"apart": {"Co(acac)2*": "Co to 1 Si; O to 1 Si (×2)"}, "along_the_path": {"before": {"eV_against_the_top_on_the_structures_mesh": -0.8, "parting_C11–H13_Å": 1.11, "bonded": "Co to 1 Si; C to 1 Si"}, "top": {"eV_against_the_top_on_the_structures_mesh": 0.0, "parting_C11–H13_Å": 1.71, "bonded": "Co to 1 Si; C to 1 Si; H to 1 Si"}, "after": {"eV_against_the_top_on_the_structures_mesh": -0.26, "parting_C11–H13_Å": 2.73, "bonded": "Co to 1 Si; C to 1 Si; H to 1 Si"}}, "at_the_top": {"bonds_to_the_slab_Å": {"Co1–Si(l)": [2.3], "C8–Si(l)": [1.99], "H13–Si(l)": [1.63]}, "own_bonds_Å": {"C2–C6": 1.49, "Co1–O7": 1.88, "C6–O7": 1.26, "C6–C8": 1.48, "C8–C10": 1.51, "C10–C11": 1.39, "Co1–O15": 1.9, "C10–O15": 1.3, "C16–C20": 1.51, "Co1–O21": 1.84, "C20–O21": 1.29, "C20–C22": 1.4, "C22–C24": 1.4, "C24–C25": 1.5, "Co1–O29": 1.86, "C24–O29": 1.29}, "bader_charge_e": -1.05, "bader_charges_e": {"Co1": 0.92, "C2": -0.01, "C6": 0.83, "O7": -1.09, "C8": -0.54, "C10": 0.68, "C11": -0.09, "O15": -1.09, "C16": 0.01, "C20": 0.72, "O21": -1.07, "C22": -0.05, "C24": 0.72, "C25": 0.01, "O29": -1.07}, "work_function_eV": {"the_layer_alone": 5.13, "with_it": 4.11}, "wavenumbers_cm-1": "669i 38 53 70 79 88 96 116 124 136 138 155 168 173 193 216 221 255 264 270 305 323 331 366 378 392 435 466 483 525 553 578 596 640 662 667 684 686 769 773 840 897 920 928 939 969 995 996 1004 1008 1015 1018 1037 1143 1171 1207 1272 1282 1288 1339 1341 1344 1375 1391 1398 1406 1408 1408 1419 1433 1504 1509 1514 1545 2894 2931 2936 2950 2968 2988 3000 3044 3045 3046 3052 3106 3140", "structure_Å": "Co1 0.00 0.00 4.91; C2 -4.01 -0.95 5.61; H3 -4.87 -0.89 4.92; H4 -3.76 -2.00 5.81; H5 -4.32 -0.47 6.56; C6 -2.83 -0.21 5.07; O7 -1.70 -0.76 5.14; C8 -3.03 1.16 4.55; H9 -4.04 1.52 4.79; C10 -1.97 2.12 5.02; C11 -2.35 3.40 5.42; H12 -1.59 4.05 5.86; H13 -2.66 4.41 4.09; H14 -3.39 3.57 5.73; O15 -0.72 1.76 4.98; C16 3.78 1.32 5.98; H17 3.76 1.47 7.08; H18 4.77 0.93 5.71; H19 3.61 2.29 5.50; C20 2.69 0.35 5.60; O21 1.59 0.88 5.20; C22 2.89 -1.03 5.77; H23 3.88 -1.38 6.06; C24 1.86 -1.97 5.66; C25 2.11 -3.42 5.98; H26 3.17 -3.62 6.17; H27 1.51 -3.70 6.87; H28 1.75 -4.05 5.15; O29 0.64 -1.69 5.34; Si(l) 0.25 -0.56 2.69; Si(l) -3.00 1.20 2.56; Si(l) -2.95 5.00 2.59"}}, "notes": ["Each method takes the free molecule at its own lowest spin, with 1 unpaired electron in rev-vdW-DF2, but 3 in r²SCAN+rVV10. On the surface they all began from rev-vdW-DF2's spin, so one that favours another may bind it too weakly, by up to several tenths of an eV.", "In RPBE the reactant lies above the free molecule at this structure, so barriers and rates from that state mean little there."], "run_times": ["a search for a fragment's layers with the learned potential PET-MAD (179 atoms): 16,302 s on 16 vCPUs (Intel Xeon).", "anneals by molecular dynamics, and relaxations with a learned potential, and not DFT (168 atoms): 153 s on one shared H100.", "relaxations with a learned potential, and not DFT (168 atoms): 1 s on one shared H100.", "rev-vdW-DF2 relaxation of a slab in our DFT code, 2 runs (168 atoms): 102 to 139 s each on 16 vCPUs (AMD EPYC).", "rev-vdW-DF2 single point on a slab in our DFT code, with a search for lower electronic states, 3 runs (168 atoms): 45 to 819 s each on 16 vCPUs (AMD EPYC, Intel Xeon).", "a search for a fragment's poses with the learned potential PET-MAD (197 atoms): 5,212 s on 16 vCPUs (Intel Xeon).", "a search for a step's saddles with the learned potential PET-MAD (197 atoms): 3,030 s on 16 vCPUs (AMD EPYC).", "rev-vdW-DF2 search for a saddle and its ends in our DFT code, with the learned potential PET-MAD choosing the steps (197 atoms): 11,003 s on 16 vCPUs (Intel Xeon).", "r²SCAN+rVV10 single point on a slab in our DFT code, with a search for lower electronic states, 2 runs (168 to 197 atoms): 731 to 756 s each on 16 vCPUs (AMD EPYC, Intel Xeon).", "optB88-vdW single point on a slab in our DFT code, with a search for lower electronic states, 2 runs (168 to 197 atoms): 122 to 285 s each on 16 vCPUs (AMD EPYC, Intel Xeon).", "RPBE single point on a slab in our DFT code, with a search for lower electronic states, 2 runs (168 to 197 atoms): 107 to 120 s each on 16 vCPUs (AMD EPYC).", "rev-vdW-DF2 single point on a slab in our DFT code, with a search for lower electronic states (197 atoms): 447 s on 32 vCPUs (AMD EPYC).", "a run of our DFT code that needed more memory, 5 runs (197 atoms): 314 to 1,778 s each on 16 vCPUs (AMD EPYC, Intel Xeon).", "rev-vdW-DF2 force constants of an adsorbate by finite differences in our DFT code, 5 runs (197 atoms): 1,363 to 2,553 s each on 32 vCPUs (AMD EPYC, Intel Xeon)."]}